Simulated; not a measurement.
{"formula": "Sm5Tl3", "space_group": "I4/mcm", "property": "orbital make-up of the electronic states", "method": {"name": "r²SCAN, with Löwdin's projections of the states", "program": "our DFT code", "known_error": "In our tests on 61 crystals, our DFT code and VASP agreed within 0.05 eV on a centre and 1 point on a share nine times in ten, but another choice of orbitals often changes a share by 10 to 60% of itself, and typically moves a centre by 0.1 eV, or by 0.3 for an early metal's d and 0.7 for a metal's p."}, "notes": ["Our DFT code projects the states on free atoms' orbitals, made orthogonal by Löwdin's method, and our own script averages over energy, so counts and shares are approximate.", "The values leave out spin–orbit coupling.", "The remaining notes are on the crystal's structure and ground state.", "Sm is calculated as trivalent, with its 4f electrons held in the core, so their moment and levels are left out. Its PAW file is pslibrary's, regenerated with an added f projector that was set by agreement with VASP.", "The ground state's values with spin–orbit coupling are our DFT code's without it, plus the changes that VASP finds in r²SCAN, since our DFT code can't add it with our PAW files that hold 4f electrons in the core."], "caution": "The crystal's structure or ground state is in some doubt; see the notes after the results.", "structure": {"cell": {"a": 12.39, "c": 6.23}, "sites": [["Sm", "4b", 0, 0.5, 0.25], ["Sm", "16k", 0.0851, 0.217, 0], ["Tl", "4a", 0, 0, 0.25], ["Tl", "8h", 0.1599, 0.6599, 0]], "relaxed_in": "r²SCAN", "starting_structure": "a calculated one from the Materials Project"}, "values": {"filled_shells": null, "shares_at_the_fermi_level_percent": null}, "ground_state": {"method": "r²SCAN", "program": "our DFT code", "energy_above_hull_meV_per_atom": 0, "magnetic_order_without_4f_moments": "ferromagnetic", "kind_of_order_is_decided_in_this_method": false}, "notes_on_the_results": {"notes": ["A run for this analysis departs from the ground state's: a moment differs by 0.91 μB. So one of the two isn't converged, or they are in different states. For that reason its figures, which follow, don't count as the crystal's values. Filled states per atom, of the shells that this analysis covers, with their centre, and in brackets their mean energies around the 10% and the 90% mark: Sm 5d, 2.0 electrons at −1.34 eV (−5.30 to −0.27); Tl 6s, 1.3 electrons at −6.71 eV (−7.69 to −4.84); Tl 6p, 2.4 electrons at −1.41 eV (−3.24 to −0.44). Energies are from the Fermi level, and states are counted down to −17 eV. A shell may have gaps between its marks, and a little weight in a distant band can pull either one far out. The d shell of Sm is wide enough to take in part of its neighbours' states, so its count can be too high.", "A run for this analysis departs from the ground state's: a moment differs by 0.91 μB. So one of the two isn't converged, or they are in different states. For that reason its figures, which follow, don't count as the crystal's values. States at the Fermi level, per eV and per atom of each element: Sm 5d 0.678, Tl 6s 0.013 and Tl 6p 0.240. So the states there are 77% Sm 5d, 1% Tl 6s, 16% Tl 6p and 6% in other orbitals. The d shell of Sm is wide enough to take in part of its neighbours' states, so its share can be too high. All the states, of both spins, per eV and atom: 0.549 at the Fermi level. Below it they average 0.645 over 0.3 eV and 0.997 over 1.5 eV, and above it 0.810 and 0.922. Within 1.5 eV of the Fermi level, and averaged over about 0.1 eV, that density is highest (1.62) at −0.75 eV, and stays above half of that from −1.13 to −0.33 eV. It is lowest (0.50) at +1.10 eV.", "The remaining notes are on the crystal's structure and ground state.", "Learned potentials relaxed some other structures of this formula and put them higher, and DFT didn't calculate them, so one may still be lower.", "The magnetic order is undecided, since the lowest states are too close to rank with confidence. DFT often gives a metal weak moments, outside its 4f shells, that the real one lacks, so this one's may not be real."]}, "run_times": {"this_property": ["Our DFT code, r²SCAN single point with density of states, 4 runs (16 atoms, 12×12×12 k-mesh for the density of states, spin-polarised): from 3.2 min (7×7×7 k-mesh) to 6.0 min (10×10×10 k-mesh) on 16 vCPUs (AMD EPYC), summing to 18 min."]}}